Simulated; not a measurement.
{"formula": "Cu2MnSiTe4", "space_group": "I-42m", "property": "dielectric response", "method": {"name": "r²SCAN+rVV10 finite displacements for the vibrations and the Born charges, by forces and Berry phases, and PBEsol+U (U = 3.9 eV on Mn) perturbation theory for the electronic permittivity, at 0 K, in its magnetic order and averaged over that order's domains", "program": "dft", "known_error": "In our tests on magnetic insulators, nearly all with a U, PBEsol's electronic permittivity on its own structures was typically 17% above the measured one (17 crystals, whose mean errors ran from 5 to 40%), and in CrN, where it stood in as it does here, both permittivities were about 35% above those of one measured film."}, "notes": ["The indices and the reflectance, at normal incidence, hold well below the gap and above the vibrations, and the polarisability is by Clausius and Mossotti's relation. A single permittivity is a mean over directions, and the single index and the reflectance follow from the mean electronic permittivity. The principal indices are listed lowest first, and the birefringence is their spread.", "Tensors have x along a and y in the plane of a and b, and a Born tensor is that of the atom at its site's listed position, with a row for each direction of the field.", "The listed frequencies are harmonic, at Γ and transverse, with each degenerate set given once. Stability away from Γ wasn't calculated.", "The static permittivity is for a cell that keeps its shape, so it leaves out any part from a piezoelectric strain.", "The values leave out spin–orbit coupling.", "The remaining notes are on the crystal's structure and ground state.", "Without a U, the gap in r²SCAN+rVV10 of a compound with moments on an open d shell can be several times too narrow.", "With spin–orbit coupling a gap in r²SCAN+rVV10 is usually too narrow, so it needn't be nearer the real one than the gap without.", "r²SCAN+rVV10 can choose the wrong magnetic order, or give one to a crystal that really has none."], "caution": "Some of these results are doubtful; see the notes after them.", "values": {"static_permittivity": 13.0, "electronic_permittivity": 11.7, "ionic_permittivity": 1.25, "refractive_index": 3.42, "principal_refractive_indices": [3.358, 3.358, 3.543], "birefringence": 0.185, "reflectance_below_the_gap": 0.3, "electronic_polarisability_Å3_per_formula_unit": 40.0, "static_permittivity_tensor": [[12.7, 0, 0], [0, 12.7, 0], [0, 0, 13.4]], "electronic_permittivity_tensor": [[11.3, 0, 0], [0, 11.3, 0], [0, 0, 12.6]], "born_charges_e": [{"site": "Cu", "mean": 0.69, "tensor": [[0.73, -0.19, 0], [0.19, 0.73, 0], [0, 0, 0.6]]}, {"site": "Mn", "mean": 1.9, "tensor": [[2.16, 0, 0], [0, 2.16, 0], [0, 0, 1.37]]}, {"site": "Si", "mean": 2.26, "tensor": [[2.21, 0, 0], [0, 2.21, 0], [0, 0, 2.36]]}, {"site": "Te", "mean": -1.38, "tensor": [[-1.46, -0.61, -0.24], [-0.61, -1.46, -0.24], [0.06, 0.06, -1.23]]}], "infrared_active_frequencies_cm-1": [48, 83, 84, 148, 159, 178, 189, 196, 326, 349], "permittivity_that_each_adds": [0.0, 0.0, 0.0, 0.06, 0.02, 0.09, 0.57, 0.07, 0.29, 0.15], "other_optical_frequencies_cm-1": [66, 130, 137, 149, 179], "highest_polar_longitudinal_frequency_cm-1": 355}, "structure": {"cell": {"a": 6.048, "c": 11.737}, "sites": [["Cu", "4d", 0, 0.5, 0.25], ["Mn", "2a", 0, 0, 0], ["Si", "2b", 0, 0, 0.5], ["Te", "8i", 0.2368, 0.2368, 0.3687]], "relaxed_in": "r²SCAN+rVV10", "starting_structure": "a calculated one from the Materials Project"}, "ground_state": {"method": "r²SCAN+rVV10", "program": "dft", "energy_above_hull_meV_per_atom": 23, "magnetic_order": "antiferromagnetic"}, "notes_on_the_results": {"notes": ["Perturbation theory here doesn't take r²SCAN with spin, so the electronic permittivity is PBEsol+U's, on the same structure. HSE06 gave no electronic permittivity. The response to a field didn't converge with the k-points of our usual mesh, and no finer one was run. So PBEsol stood in for HSE06, with a U of 3.9 eV on Mn. In our tests PBEsol+U's value was 8 to 34% above HSE06's in seven magnets, and 81% in one with a narrow gap, so it doesn't compare well with another crystal's in HSE06.", "Of the 1.25 that the ions add to the mean permittivity, 0.57 comes from the vibration at 189 cm⁻¹ (kinetic energy 67% Mn and 30% Te), 0.29 from that at 326 cm⁻¹ (88% Si and 11% Te) and 0.15 from that at 349 cm⁻¹ (89% Si). The polar vibrations' mean frequency, weighted by what each adds and taken over inverse squares, is 211 cm⁻¹. That leaves out those under 148 cm⁻¹, which together add only 0.01.", "The lowest optical vibration's kinetic energy is 62% Te, 20% Cu and 16% Mn, and the highest one's 89% Si.", "With so narrow a gap the electronic permittivity can be far off.", "For comparison, the crystal was relaxed again and calculated wholly in PBEsol, with a U of 3.9 eV on Mn, without dispersion forces. Its volume there is 0.1% larger. Its gap on the k-mesh is then 0.70 eV. That gives a mean electronic permittivity of 11.80 and a static one of 13.1, with the lowest vibration at 44 cm⁻¹. That relaxation, and any run in PBEsol with phonons or Berry phases, count in this record's times, but not in its values.", "A separate calculation in HSE06, on the structure that is given, and free to go on to a finer k-mesh, gave a mean electronic permittivity of 8.61."]}, "run_times": {"this_property": ["r²SCAN+rVV10 finite-difference Γ-point phonons with their ground state (16 atoms, 64 k-points, spin-polarised): 7.4 min on 16 vCPUs (AMD EPYC).", "r²SCAN+rVV10 single point with Berry-phase polarisation, 25 runs (16 atoms, 6×6×6 k-mesh, spin-polarised): 43 s to 2.4 min each on 16 vCPUs, summing to 42 min.", "HSE06 single point (16 atoms, 25 k-points, spin-polarised): 63 s on 16 vCPUs (AMD EPYC).", "HSE06 DFPT permittivity and Born charges with their ground state (16 atoms, 25 k-points, spin-polarised): 54 min on 32 vCPUs (AMD EPYC).", "PBEsol+U single point (16 atoms, 24 k-points, spin-polarised): 20 s on 4 vCPUs (AMD EPYC).", "PBEsol+U single point, 3 runs (16 atoms, spin-polarised): from 17 s (98 k-points) to 23 s (120 k-points) on 16 vCPUs (AMD EPYC), summing to 59 s.", "PBEsol+U single point with band energies, 4 runs (16 atoms, 98 k-points, spin-polarised): from 23 s (bands at 5 k-points) to 61 s (bands at 102 k-points) on 16 vCPUs, summing to 2.8 min.", "PBEsol+U DFPT permittivity and Born charges with their ground state (16 atoms, 98 k-points, further k-points of its own for the field's response, spin-polarised): 7.3 min on 16 vCPUs (AMD EPYC).", "PBEsol+U relaxation (16 atoms, 60 k-points, spin-polarised, 5 steps): 16 s on 16 vCPUs (AMD EPYC).", "PBEsol+U DFPT Γ-point phonons, permittivity and Born charges with their ground state (16 atoms, 98 k-points, 196-point k-mesh for the density and further k-points of its own for the field's response, spin-polarised): 4.8 min on 32 vCPUs (AMD EPYC).", "Together these used 48 vCPU-hours."]}}